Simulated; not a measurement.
{"formula": "Mg2HgS3", "space_group": "Fdd2", "property": "point defect", "of": {"defect": "Mg on Hg's site"}, "method": {"name": "HSE06 supercell at one k-point, with the atoms held where r²SCAN left them after a search in PBEsol, and corrected for its size", "program": "VASP 6.6.1, with our DFT code for the band gap and the permittivities, and pydefect 0.10.1 for the correction", "known_error": "This sort of defect wasn't checked systematically, but donors' levels deeper than 0.1 eV were 0.3 eV from measured ones on average, and anion vacancies' 0.5 eV; it binds localised holes less deeply than our study in r²SCAN, by up to 2 eV in the widest gaps."}, "notes": ["Charges from +2 to −2 were calculated, in a supercell of 72 atoms whose images lie 11.5 Å apart. There, at one mean-value k-point, away from Γ, VASP relaxed 17 defect structures with PBEsol, and then, with r²SCAN, the best at each charge that the defect held. A relaxation stops, often at its first step in the second functional, once it is predicted to gain under 4 meV more in the first or 8 meV in the second, and that gain is counted. One that runs out of steps may have up to 50 meV left. The size correction (after Kumagai and Oba) uses a static permittivity of 9.1 to 9.9 by axis.", "VASP then ran HSE06 on three of the defect's structures and on the perfect cell, with the atoms held. Those are the states that were stable in r²SCAN or might become so, and the hybrid hasn't tested any other charge. The valence-band top is the perfect cell's highest level, moved by r²SCAN's step from its k-point to the true top, and the gap of 2.7 eV is HSE06's by our DFT code. These values leave out spin–orbit coupling, which hardly changes the ground state's gap.", "An electron that might trap itself beside it wasn't sought. This Mg has no valence electron left to give once the defect's charge is 0, so at +2 the further holes are on the host's atoms. Only the nearest neighbours are listed, so longer bonds may be left out.", "The remaining notes are on the crystal's structure and ground state.", "The gap in r²SCAN is typically 20 to 30% too narrow, by our tests."], "caution": "Some of these results are doubtful; see the notes after them.", "values": {"host_band_gap_eV": 2.75, "stable_charges": [2, 0], "transition_levels": [{"charges": "+2/0", "above_valence_band_eV": 0.13, "below_conduction_band_eV": 2.62}]}, "structure": {"cell": {"a": 8.116, "b": 24.353, "c": 11.504}, "sites": [["Mg", "8a", 0, 0, 0], ["Mg", "8a", 0, 0, 0.4986], ["Mg", "16b", 0.0015, 0.1657, 0.4978], ["Hg", "16b", 0.0004, 0.3312, 0.4989], ["S", "16b", 0, 0.2455, 0.3684], ["S", "16b", 0.0102, 0.0811, 0.875], ["S", "16b", 0.0092, 0.4173, 0.8775]], "relaxed_in": "r²SCAN", "starting_structure": "a calculated one from the Alexandria database"}, "ground_state": {"method": "r²SCAN", "program": "our DFT code", "energy_above_hull_meV_per_atom": 34, "magnetic_order": "none"}, "notes_on_the_results": {"notes": ["As the Fermi level rises through the gap, the defect's charge goes from +2 to 0. (+2/0) lies 0.13 eV above the valence-band top and 2.62 eV below the conduction-band bottom. It takes more than one electron at once (negative U), and there the charge +1 lies 0.48 eV higher. No negative state was found to be stable in the gap.", "Counting from the valence-band top, the study from r²SCAN's energies, in the same gap, has (+1/0) at 0.10 eV. That study's energy at a charge of +1 isn't plain r²SCAN's, whose self-interaction tends to spread a carrier. The trapped hole's energy is taken from its orbital, as calculated in the same structure without that carrier.", "At a charge of 0, it has 4 S at 2.45 Å, where Hg had 4 S at 2.57 Å. At a charge of +2, it has 4 S at 2.36 to 2.49 Å, where Hg had 4 S at 2.57 Å, and lies 0.4 Å off the site, and 2 S atoms have moved 0.9 to 1.1 Å off their sites, and two S have formed a bond of 2.13 Å.", "That near the valence-band top, and at so high a charge, (+2/0) may not lie in the gap at all, given the error of the correction for the cell's size.", "HSE06 often makes so wide a gap too narrow, by a few tenths of an eV or, in the widest, by over 2 eV, so levels may lie further from one edge or both than is given, and one just inside the true gap may be missed."]}, "run_times": {"this_property": ["Our DFT code, r²SCAN single point (24 atoms, 25 k-points): 18 s on 4 vCPUs (AMD EPYC).", "Our DFT code, HSE06 single point (24 atoms, 25 k-points): 1.7 min on 32 vCPUs (AMD EPYC).", "Our DFT code, r²SCAN single point with band energies (24 atoms, 32 k-points, bands at 4 k-points): 32 s on 4 vCPUs (AMD EPYC).", "Our DFT code, r²SCAN DFPT Γ-point phonons, permittivity and Born charges with their ground state (24 atoms, 32 k-points, further k-points of its own for the field's response): 3.4 min on 16 vCPUs (AMD EPYC).", "pydefect, finite-size charge corrections, 19 runs: 2 to 5 s each on 4 vCPUs (AMD EPYC), summing to 60 s.", "Its runs, timed or not, include those on the perfect crystal, and the semilocal search for the defect's structures."]}}